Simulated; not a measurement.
{"formula": "Ba7Al3N2", "space_group": "P2/m", "property": "relaxed structure and formation energy", "method": {"name": "r²SCAN", "program": "dft", "known_error": "On alloys and other crystals with few anions or none in our tests, it missed measured formation enthalpies by 0.05 eV per atom and volumes by 1.5% on average. Its competing phases and elements may have used any of our builds. Put on one zero, their energies agreed within 0.13 meV per atom in nine of ten, but about one magnetic run in fifty ended in another state."}, "notes": ["The hull is built from a list of measured and predicted phases of these elements, in the same method. Most of those were relaxed by a learned potential and then loosely by DFT, which in a few left the potential's cell as it was.", "The states at the Fermi level are averaged over about 0.1 eV.", "A label such as Ba1 counts that element's sites, in the structure's order.", "The formation energy is relative to bcc Ba, fcc Al and N₂ molecules.", "Our list of phases has no other structure of this formula, so none was compared.", "r²SCAN can give a metal moments that are too large, or that the real one lacks, and can choose the wrong order."], "structure": {"cell": {"a": 5.257, "b": 5.646, "c": 14.014, "beta": 99.55}, "sites": [["Ba", "1a", 0, 0, 0], ["Ba", "2m", 0.1849, 0, 0.4], ["Ba", "2m", 0.4182, 0, 0.813], ["Ba", "2n", 0.0854, 0.5, 0.2215], ["Al", "1e", 0.5, 0.5, 0], ["Al", "2n", 0.3196, 0.5, 0.5641], ["N", "2m", 0.102, 0, 0.2208]], "relaxed_in": "r²SCAN", "before_relaxation": {"source": "a guess, made by putting other elements into a structure that a learned potential had relaxed, and scaling its cell", "space_group": "Cmmm", "cell": {"a": 5.503, "b": 27.049, "c": 5.634}, "sites": [["Ba", "2a", 0, 0, 0], ["Ba", "4i", 0, 0.2004, 0], ["Ba", "4i", 0, 0.4017, 0], ["Ba", "4j", 0, 0.1047, 0.5], ["Al", "2c", 0.5, 0, 0.5], ["Al", "4j", 0, 0.2897, 0.5], ["N", "4i", 0, 0.107, 0]]}}, "values": {"formation_energy_eV_per_atom": -0.327, "energy_above_hull_meV_per_atom": 260, "cohesive_energy_eV_per_atom": 3.21, "band_gap_eV": 0.0, "states_at_fermi_level_per_eV_per_atom": 0.37, "unenhanced_sommerfeld_coefficient_mJ_per_K2_per_mol_of_atoms": 0.86, "density_g_per_cm3": 4.33, "volume_Å3_per_atom": 34.18, "magnetic_order": "antiferromagnetic", "kind_of_order_is_decided_in_this_method": true, "net_moment_μB_per_formula_unit": 0.0, "dimensions_of_bonding": 3, "is_polar": false, "nearest_neighbours_Å": {"Ba–N": 2.48, "Al–Al": 2.82, "Ba–Al": 3.64}, "neighbours": {"Ba1": "2 N at 3.05 Å (180° apart), 4 Ba (2 at 3.68 and 2 at 3.69 Å) and 4 Al at 3.86 Å", "Ba2": "1 N at 2.48 Å and 2 Al at 3.64 Å", "Ba3": "2 N at 2.64 and 2.70 Å (160° apart), 8 Ba at 3.68 to 3.98 Å and 2 Al at 3.83 Å", "Ba4": "2 N at 2.82 Å (176° apart), 6 Ba (2 at 3.75, 2 at 3.85 and 2 at 3.93 Å) and 4 Al (2 at 3.96, 1 at 3.99 and 1 at 4.08 Å)", "Al1": "12 Ba at 3.83 to 4.08 Å [cuboctahedron]", "Al2": "1 Al at 2.82 Å and 2 Ba at 3.64 Å [1 more Al at 3.54 Å]", "N": "6 Ba at 2.48 to 3.05 Å [NBa₆ octahedron, uneven bonds, angles 80 to 100°]"}, "shortest_distances_of_other_pairs_Å": {"Ba–Ba": 3.67}, "lowest_mixture_of_other_formulas": [{"formula": "Ba", "share_of_atoms": 0.517}, {"formula": "AlN", "space_group": "P6_3mc", "share_of_atoms": 0.333, "formation_energy_eV_per_atom": -1.631, "structure_is_from": "the Materials Project"}, {"formula": "Ba4Al5", "space_group": "P6_3/mmc", "share_of_atoms": 0.15, "formation_energy_eV_per_atom": -0.292, "structure_is_from": "the Materials Project"}], "energy_above_that_mixture_meV_per_atom": 260}, "notes_on_the_results": {"notes": ["DFT reaches this structure both by itself and after a learned potential has taken the relaxation's first steps. No distortion of lower symmetry was looked for, except any that an order of spins or orbitals brings, so the crystal may be unstable against one.", "The crystal's relaxation began in space group Cmmm with 12 atoms in the primitive cell, and didn't keep that symmetry."]}, "run_times": {"relaxation_and_ground_state": ["The learned potential PET-MAD, first guess at the structure, which DFT may not use (12 atoms): 13 s on 4 vCPUs (AMD EPYC).", "r²SCAN single point, 3 runs (12 atoms): from 12 s (100 k-points, light settings) to 19 s (36 k-points, spin-polarised) on 4 vCPUs (AMD EPYC), summing to 49 s.", "r²SCAN single point, 9 runs (spin-polarised, light settings): from 12 s (12 atoms, 100 k-points) to 28 s (24 atoms, 70 k-points) on 16 vCPUs (AMD EPYC), summing to 3.1 min.", "r²SCAN relaxation, 6 runs (spin-polarised): from 13 s (12 atoms, 100 k-points, 3 steps) to 1.7 min (24 atoms, 48 k-points, 8 steps) on 16 vCPUs (AMD EPYC), summing to 4.2 min.", "r²SCAN single point with band energies (24 atoms, 120 k-points, bands at 117 k-points, spin-polarised): 2.3 min on 16 vCPUs (AMD EPYC).", "Together these used 2.6 vCPU-hours."]}}